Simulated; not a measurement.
{"formula": "Ba8Rh3Se", "space_group": "R-3m", "property": "one free layer's structure and bands, and the energy to peel it off the crystal", "method": {"name": "r²SCAN+rVV10", "program": "dft", "known_error": "In our tests its exfoliation energies lay within the wide scatter of measurements for three crystals and 35% under the one measurement for a fourth, and of gapless layers only graphene has been compared, whose work function it put 0.3 eV too low."}, "notes": ["The layer's values leave out spin–orbit coupling.", "The layer was relaxed with about 14 Å of vacuum between its images, keeping its symmetry, and wasn't tested for distortions or unstable vibrations. Its cell is converged to about 0.3% by its stress, with any steps made between relaxations in fixed cells.", "The space group and the ground state are the bulk crystal's, as are the sizes of the errors in the later notes, though their warnings about the method hold for the layer too.", "The remaining notes are on the crystal's structure and ground state.", "r²SCAN+rVV10 can give a metal moments that are too large, or that the real one lacks, and can choose the wrong order."], "caution": "Some of these results are doubtful; see the notes after them.", "structure": {"free_layer": {"layer_group_in_its_standard_setting": "p-3m1", "cell": {"a": 9.155, "b": 9.155, "gamma": 120.0}, "columns": ["element", "x", "y", "height_Å"], "atoms": [["Ba", 0.6667, 0.3333, -1.687], ["Ba", 0.1739, 0.3478, -1.579], ["Ba", 0.1739, 0.8261, -1.579], ["Ba", 0.6522, 0.8261, -1.579], ["Ba", 0.3478, 0.1739, 1.579], ["Ba", 0.8261, 0.1739, 1.579], ["Ba", 0.8261, 0.6522, 1.579], ["Ba", 0.3333, 0.6667, 1.687], ["Rh", 0.0, 0.5, 0.0], ["Rh", 0.5, 0.0, 0.0], ["Rh", 0.5, 0.5, 0.0], ["Se", 0.0, 0.0, 0.0]], "relaxed_in": "r²SCAN+rVV10"}, "bulk_crystal": {"cell": {"a": 9.137, "c": 21.667}, "sites": [["Ba", "6c", 0, 0, 0.2453], ["Ba", "18h", 0.1579, 0.8421, 0.093], ["Rh", "9d", 0.5, 0, 0.5], ["Se", "3b", 0, 0, 0.5]], "relaxed_in": "r²SCAN+rVV10", "starting_structure": "a calculated one from the Alexandria database"}}, "values": {"exfoliation_energy_meV_per_Å2": 33.6, "exfoliation_energy_meV_per_atom": 202, "layer_band_gap_eV": 0.0, "layer_states_at_fermi_level_per_eV_per_atom": 1.23, "layer_work_function_eV": 2.42, "layer_magnetic_order": null, "layer_thickness_between_outermost_nuclei_Å": 3.37, "layer_strain_when_freed_percent": 0.2, "layer_spacing_in_the_crystal_Å": 7.22, "shortest_contact_between_layers_Å": 4.74}, "ground_state": {"method": "r²SCAN+rVV10", "program": "dft", "energy_above_hull_meV_per_atom": 50, "magnetic_order": "ferromagnetic", "kind_of_order_is_decided_in_this_method": false}, "notes_on_the_results": {"notes": ["Those differ slightly, which adds to the error of any difference between the runs, and can by itself fail a check.", "The crystal's moments died in the free layer, and its values are without them. But its runs passed through a lower state on the way, so it may well be magnetic, and no order is given.", "The shortest contact between the crystal's layers is Ba–Ba, which may be partly a chemical bond, unlike those in the van der Waals crystals of our tests.", "The remaining notes are on the crystal's structure and ground state.", "The magnetic order is undecided, since a rougher run with opposed spins, which are slight within the atomic spheres, ended near or below parallel spins and wasn't followed up."]}, "run_times": {"this_property": ["r²SCAN+rVV10 single point, 10 runs (12 atoms, 324 k-points, spin-polarised): 31 s to 8.6 min each on 16 vCPUs, summing to 25 min.", "r²SCAN+rVV10 single point (12 atoms, 36 k-points, spin-polarised, cell with vacuum): 6.3 min on 16 vCPUs (AMD EPYC).", "r²SCAN+rVV10 single point (12 atoms, 36 k-points, cell with vacuum): 43 s on 4 vCPUs (AMD EPYC).", "r²SCAN+rVV10 relaxation in a fixed cell, 3 runs (12 atoms, 36 k-points, cell with vacuum): from 45 s (4 steps) to 4.1 min (spin-polarised, 3 steps) on 16 vCPUs (AMD EPYC), summing to 5.7 min.", "r²SCAN+rVV10 single point with band energies (12 atoms, 36 k-points, bands at 46 k-points, cell with vacuum): 28 s on 16 vCPUs (AMD EPYC).", "Together these used 10 vCPU-hours."]}}